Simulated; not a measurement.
{"formula": "Ti3Fe20B6", "space_group": "Fm-3m", "property": "magnetic ground state among collinear orders", "method": {"name": "r²SCAN", "program": "dft", "known_error": "On metals of V to Ni other than oxides and halides in our tests, it told rightly whether a magnet has a net moment or is an antiferromagnet in 82 of 96, made strong magnets' net moments 14% too large on average, and gave moments to 13 of 22 that have no magnetic order. Its competing phases and elements may have used any of our builds. Put on one zero, their energies agreed within 0.13 meV per atom in nine of ten, but about one magnetic run in fifty ended in another state."}, "notes": ["The moments are spins alone, and a site's is that within a sphere whose radius is about 0.4 of its atom's shortest bond.", "A label such as Ti1 counts that element's sites, in the structure's order.", "Moments that are too large can reverse the polarisation's sign, as they do in iron.", "r²SCAN puts the magnetic metals Cr, Fe and Co too low in energy beside many of their compounds, so one that has been made can seem unstable, most of all where that element is among its competing phases.", "In our tests r²SCAN made most magnetic metals' net moments too large, a few by over half. A weak moment can be several times too large, and even a large one may not be real."], "caution": "Some of these results are doubtful; see the notes after them.", "structure": {"cell": {"a": 10.73}, "sites": [["Ti", "4a", 0, 0, 0], ["Ti", "8c", 0.25, 0.25, 0.25], ["Fe", "32f", 0.3845, 0.3845, 0.3845], ["Fe", "48h", 0, 0.1738, 0.1738], ["B", "24e", 0.2704, 0, 0]], "relaxed_in": "r²SCAN", "starting_structure": "a guess, made by putting other elements into a known structure and scaling its cell"}, "values": {"magnetic_order": "ferrimagnetic", "kind_of_order_is_decided_in_this_method": true, "net_moment_μB_per_formula_unit": 43.42, "magnetisation_T": 1.64, "site_moments_μB": {"Ti1": -0.81, "Ti2": -0.99, "Fe1": 2.33, "Fe2": 2.54, "B": -0.2}, "spin_polarisation_at_fermi_level_percent": -41, "list_of_orders": [{"order": "the ground state's order (spins opposed in none of the Fe2–Fe2 pairs at 2.31 Å, all of the Fe1–Ti2 pairs at 2.50 Å and none of the Fe2–Fe2 pairs at 2.64 Å)", "energy_meV_per_magnetic_atom": 0}, {"order": "spins opposed in none of the Fe2–Fe2 pairs at 2.31 Å, all of the Fe1–Ti2 pairs at 2.50 Å and 1/3 of the Fe2–Fe2 pairs at 2.64 Å", "energy_meV_per_magnetic_atom": 85}, {"order": "spins opposed in half of the Fe2–Fe2 pairs at 2.31 Å, all of the Fe1–Ti2 pairs at 2.50 Å and 1/4 of the Fe2–Fe2 pairs at 2.64 Å", "energy_meV_per_magnetic_atom": 148}, {"order": "spins opposed in all of the Fe2–Fe2 pairs at 2.31 Å and 1/3 at 2.64 Å (no moment on Ti)", "energy_meV_per_magnetic_atom": 294}]}, "ground_state": {"method": "r²SCAN", "program": "dft", "energy_above_hull_meV_per_atom": 112}, "notes_on_the_results": {"notes": ["By their coarse meshes of k-points, the list's energies can be several meV off.", "The polarisation is averaged over about 0.1 eV, and is negative since it favours the minority spin.", "This is the lowest state found from 87 collinear starts. The list's distances and energies, per Fe, are from rougher runs with fewer k-points, on the structure relaxed from parallel spins. Some spins of a parallel start turned over by themselves, so there is no relaxed parallel state to compare with. The list leaves out further states, from +150 up."]}}